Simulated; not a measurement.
{"formula": "AgScS2", "space_group": "P3m1", "property": "refractive index and optical absorption", "method": {"name": "r²SCAN by independent particles, moved to HSE06's gap, without excitons, local fields, phonons or spin–orbit coupling", "program": "dft", "known_error": "In our tests on 54 crystals with direct gaps over 1.2 eV, it missed the refractive index measured below the gap by 3% on average, while Abbe numbers were about a quarter too high, and absorption near the edge was often only half the measured."}, "notes": ["The onsets share the error of HSE06's gap. In our tests on 80 compounds of Cu or Ag, HSE06 missed the measured gap by 0.35 eV on average, and was usually too narrow.", "The remaining notes are on the crystal's structure and ground state.", "r²SCAN puts Cu's and Ag's filled d levels too high, so such a compound's gap is typically 0.6 to 1.1 eV too narrow, and can close."], "values": {"refractive_index_at_long_wavelengths": 2.6, "electronic_permittivity": 6.75, "refractive_index_at_589_nm": 2.81, "refractive_index_at_589_nm_by_polarisation": {"across c": 2.77, "along c": 2.89}, "birefringence_at_long_wavelengths": 0.085, "birefringence_at_589_nm": 0.119, "abbe_number": 8.5, "onset_of_direct_absorption_at_1_per_μm_eV": 3.15, "onset_above_band_gap_eV": 0.58, "onset_of_direct_absorption_at_10_per_μm_eV": 3.22, "direct_absorption_at_589_nm_per_μm": 0, "efficiency_of_an_ideal_solar_cell_0.5_μm_thick_by_direct_absorption_percent": 2.5}, "structure": {"cell": {"a": 3.78, "c": 6.751}, "sites": [["Ag", "1a", 0, 0, 0], ["Sc", "1b", "1/3", "2/3", 0.4436], ["S", "1a", 0, 0, 0.6405], ["S", "1c", "2/3", "1/3", 0.2251]], "relaxed_in": "r²SCAN", "starting_structure": "a calculated one from the Alexandria database"}, "ground_state": {"method": "r²SCAN", "program": "dft", "energy_above_hull_meV_per_atom": 0, "magnetic_order": "none"}, "notes_on_the_results": {"notes": ["Every transition is moved up by 0.78 eV, which makes the least direct gap 3.08 eV, as in HSE06. The band gap in HSE06 is 2.57 eV, and without phonons nothing is absorbed between the two.", "The transition across r²SCAN's least direct gap, at Γ, is weak: its Kane energy 2|p|²/m is 0.08 eV, as a mean over polarisations (0.11 across c and 0.00 along c). That is summed over the 2 transitions within about 0.03 eV of the lowest. The first transition at that point whose mean Kane energy is 1 eV or more lies 0.12 eV higher.", "The polarisations' onsets lie close together: their spread, from where one reaches 1 per μm to where all do, is 0.02 eV.", "Up to 10 eV, the mean ε₂, smoothed by 0.1 eV, has peaks of 9.2 at 3.6 eV, 9.7 at 5.4 eV and 5.2 at 8.3 eV.", "Sunlight (AM1.5G) offers 5.4 mA/cm² above the band gap of 2.57 eV, of which a film 500 nm thick on a mirror, with no reflection at its front, absorbs 1.2 by direct transitions. With only the radiative loss of a perfect absorber with that gap, a film's efficiency would be 2.5%. With so indirect a gap a real film also absorbs with a phonon's help, as silicon does, and could be far more efficient."]}, "run_times": {"this_property": ["HSE06 single point with band energies (4 atoms, 144 k-points, bands at 2 k-points): 12 s on 16 vCPUs (AMD EPYC).", "r²SCAN single point with independent-particle optics (4 atoms, 243 k-points, 43 bands, k·p interpolation between the k-points): 31 s on 4 vCPUs (Intel Xeon).", "r²SCAN single point with independent-particle optics (4 atoms, 243 k-points, 1 k-point for the optics, 13 empty bands): 12 s on 4 vCPUs (Intel Xeon).", "Together these used 6.1 vCPU-minutes."]}}